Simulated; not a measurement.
{"subject": "Diffusion of one Pd adatom on bare NiSi(010), in the setting Pnma, whose b is the shortest axis", "series": ["Adatoms on bare NiSi(010), in the setting Pnma, whose b is the shortest axis, in which the adatom changes", "Pd adatoms on bare faces of compounds and semiconductors, in which the substrate changes"], "substrate": "The cell has Ni₄₀Si₄₀ and one adatom, in 10.18 × 11.09 Å at 90°, and is 22.1 Å high. The slab was cut from the bulk crystal, with 5 atomic layers. The lowest 2 are held at the bulk's places. Its lattice constants are r²SCAN+rVV10's. This five-layer slab takes a (1×2) distortion of up to 0.5 Å, which is calculated and not a measured one, and an adsorbate can change it. So a structure in which the slab's atoms have moved far can count some of that gain as binding. The clean slab was relaxed in each semilocal method, also from one random shake, which found nothing lower by over 0.02 eV.", "method": {"r²SCAN+rVV10": "Plane-wave PAW in the DFT code, with a cutoff of 510 eV (the middle of a smooth one), 3 × 3 k-points centred on Γ, Gaussian smearing of 0.15 eV extrapolated to zero, and a dipole correction. Sites and saddles were run without spin, unless a test of each found a lower magnetic state. Each site and saddle is converged to 0.03 eV/Å on DFT's own forces, and each saddle's DFT curvature along its path is negative or nearly zero, unless a doubt says otherwise. Forces had an SCF tolerance of 1e-6 eV an atom, which is looser than the default. Each energy had the default, and the program's search for lower electronic states.", "rev-vdW-DF2": "Converged in the same way in the same cell, with a cutoff of 420 eV. Its points began at r²SCAN+rVV10's, and it had no search of its own for other sites or paths.", "RPBE": "Converged in the same way in the same cell, with a cutoff of 420 eV. r²SCAN+rVV10's points didn't give its barriers, so it had a search of its own, from those paths.", "search": "The learned potential PET-OMat-S v1.0.0 and then PET-MAD-S v1.6.0, corrected to this case's 62 r²SCAN+rVV10 points, proposed the structures. From 25 unlike places it found 6 sites and traced 17 paths between sites. Exchange with the surface's atoms isn't covered. Every energy here is DFT's, but which sites a saddle joins, and the stability of each point in other directions, rest on that corrected potential.", "left_out": "The energies have no zero-point or thermal part, and no spin–orbit coupling. The cell is neutral, and the surface has no defects but those named."}, "known_errors": ["Against 87 measured barriers on flat faces, mostly of metals, r²SCAN+rVV10's median error is 26% (0.08 eV), more often too high than too low, which misses our mark of 20%. Between cases that share an adatom or a substrate and differ by over 0.1 eV, it has the right order in 169 of 186 pairs, with a mean error of 47% of the mean difference. The measurements have errors too, and those of different laboratories sometimes differ severalfold. Only 9 of them aren't on metals (Ge(001), Si(001), TiO2(110), graphene), and there the median error is 31% (0.09 eV), or 26% in PBEsol.", "Against 26 measured adsorption energies of metal atoms, nearly all on metals, r²SCAN+rVV10's median error is 26% (0.53 eV; always guessing the measured median gives 15%), and it binds too strongly in 21. That misses our mark of 10%.", "A harder search from other starts, begun on another potential, was made for 19 random cases of this sort (4 slower ones, on the less symmetric faces above all, had not ended, and may do worse). It changed 1 of 18 barriers by over 0.03 eV (+0.12 eV), and 3 more had a value in only one of the searches. Rearranged structures are only met by chance, and it met one over 0.1 eV below the usual search's lowest in 4 of those cases. In one its lowest site was 0.1 eV (3%) lower.", "Thicker or wider slabs of this sort weren't tried with an adatom."], "meanings": "An adsorption energy is from the clean slab and the free atom, and is negative where the atom binds. A barrier for hopping is the highest saddle on the lowest route that was found from the adatom's lowest site to a copy of it, less that site's energy. A structure counts as rearranged, and not as a site, if an atom of the slab has left its place, or if the adatom lies over 2 Å below where it would touch the slab from above (by covalent radii).", "doubts": ["Some of these results are doubtful; see the notes after them."], "energies_eV": {"barrier for hopping, in the easiest direction": {"r²SCAN+rVV10": 0.578, "rev-vdW-DF2": 0.499, "RPBE": 0.425}, "barrier for hopping, in any other direction": {"r²SCAN+rVV10": 1.806, "rev-vdW-DF2": 1.639, "RPBE": 1.479}, "adsorption energy": {"r²SCAN+rVV10": -5.341, "rev-vdW-DF2": -4.859, "RPBE": -4.034}}, "agreement_between_methods": ["The barrier for hopping spans 0.153 eV among these 3 methods, or 31% of their mean size.", "The adsorption energy spans 1.307 eV among these 3 methods, or 28% of their mean size.", "They agree on the sign of each energy that more than one of them gives."], "rates_per_second": {"about": "At 25, 100, 250 and 400 °C, for crossing one copy of that saddle from the site that its barrier counts from, by transition-state theory with no tunnelling or recrossing. Every method takes r²SCAN+rVV10's prefactors, which treat the adatom alone, on a held slab, as a quantum harmonic oscillator. The prefactors haven't been checked against measurements, and an error of 0.1 eV in a barrier changes a rate 49-fold at 25 °C and 5.6-fold at 400 °C.", "hopping, in the easiest direction": {"prefactor": "3.5e12, 3.5e12, 3.5e12, 3.5e12 (from vibrations of 3.8, 4.1 and 4.8 THz at the site, and 4.3 and 5.0 THz across the saddle)", "r²SCAN+rVV10": "6.0e2, 5.5e4, 9.4e6, 1.6e8", "rev-vdW-DF2": "1.3e4, 6.4e5, 5.4e7, 6.4e8", "RPBE": "2.3e5, 6.4e6, 2.8e8, 2.3e9", "fastest_over_slowest": "3.9e2, 1.2e2, 30, 14"}, "hopping, in any other direction": {"prefactor": "4.7e12, 4.7e12, 4.6e12, 4.6e12 (from vibrations of 3.8, 4.1 and 4.8 THz at the site, and 3.2 and 5.1 THz across the saddle)", "r²SCAN+rVV10": "1.4e-18, 1.9e-12, 1.9e-5, 1.4e-1", "rev-vdW-DF2": "9.3e-16, 3.4e-10, 7.6e-4, 2.5e0", "RPBE": "4.7e-13, 5.0e-8, 2.6e-2, 3.9e1", "fastest_over_slowest": "3.4e5, 2.6e4, 1.4e3, 2.8e2"}}, "routes_in_r²SCAN+rVV10": {"barrier for hopping, in the easiest direction": "On the corrected potential the route has 4 moves, of 1.5, 2.0, 1.5 and 2.0 Å, and advances by (5.1, 0.0) Å.", "barrier for hopping, in any other direction": "On the corrected potential the route has 7 moves, of 2.0, 2.5, 2.9, 2.0, 1.5, 2.9 and 2.9 Å, and advances by (5.1, -11.1) Å."}, "sites_and_saddles_in_r²SCAN+rVV10": {"lowest site": {"nearest_neighbours_A": "1 Si at 2.34, 1 Si at 2.36, 1 Si at 2.48, 1 Ni at 2.55, 1 Ni at 2.65, 1 Ni at 2.74", "height_over_the_clean_slab's_outermost_atom_A": 0.68, "most_displaced_atom_of_the_slab": "Ni, by 0.28 Å", "adatom's_Bader_charge_e": -0.57, "adatom's_Hirshfeld_moment_muB": 0.0, "change_in_the_work_function_eV": 0.05, "atoms_around_the_adatom_A": "Pd 0.00 0.00 0.00; Si 0.34 2.23 -0.61; Si -2.24 -0.44 -0.60; Si -0.25 -1.15 -2.18; Ni 1.18 -2.19 -0.57; Ni 1.30 0.59 -2.23; Ni -1.25 1.15 -2.14; Si 2.72 -0.54 -0.63; Ni -1.30 -2.63 -0.75; Ni -1.39 3.62 -0.73; Si 2.18 2.77 -2.17"}, "saddle of the hop in the easiest direction": {"energy_over_the_lowest_site_eV": 0.578, "nearest_neighbours_A": "1 Si at 2.25, 1 Si at 2.26", "height_over_the_clean_slab's_outermost_atom_A": 1.52, "most_displaced_atom_of_the_slab": "Si, by 0.53 Å", "adatom's_Bader_charge_e": -0.72, "adatom's_Hirshfeld_moment_muB": 0.0, "change_in_the_work_function_eV": -0.13, "adatom's_rough_share_of_the_motion_along_the_path": 0.96, "atoms_around_the_adatom_A": "Pd 0.00 0.00 0.00; Si 1.18 1.13 -1.55; Si -1.46 -0.79 -1.54; Ni -0.60 2.54 -1.55; Ni 1.93 -2.19 -1.57; Ni -0.49 0.49 -3.25; Ni -0.62 -2.91 -1.59; Si 0.38 -1.68 -3.15; Ni 2.06 -0.16 -3.22; Si 3.68 -0.77 -1.52; Ni 1.96 3.25 -1.63"}, "saddle of the hop in another direction": {"energy_over_the_lowest_site_eV": 1.806, "nearest_neighbours_A": "1 Si at 2.41, 1 Ni at 2.42, 1 Ni at 2.46", "height_over_the_clean_slab's_outermost_atom_A": 1.68, "most_displaced_atom_of_the_slab": "Ni, by 0.33 Å", "adatom's_Bader_charge_e": -0.22, "adatom's_Hirshfeld_moment_muB": 0.0, "change_in_the_work_function_eV": -0.25, "adatom's_rough_share_of_the_motion_along_the_path": 0.84, "atoms_around_the_adatom_A": "Pd 0.00 0.00 0.00; Si 0.56 -1.74 -1.58; Ni -1.29 -0.59 -1.96; Ni 1.61 0.44 -1.81; Si -1.76 1.66 -1.61; Si 0.75 2.84 -1.69; Si -0.05 0.54 -3.38; Ni -3.65 0.31 -1.77; Si 2.48 -1.28 -3.13"}, "other site 1": {"energy_over_the_lowest_site_eV": 0.412, "nearest_neighbours_A": "1 Si at 2.28, 1 Si at 2.31, 1 Ni at 2.53", "height_over_the_clean_slab's_outermost_atom_A": 1.51, "most_displaced_atom_of_the_slab": "Si, by 0.46 Å", "adatom's_Bader_charge_e": -0.66, "adatom's_Hirshfeld_moment_muB": 0.0, "change_in_the_work_function_eV": -0.14, "atoms_around_the_adatom_A": "Pd 0.00 0.00 0.00; Si -0.88 -1.49 -1.48; Si 1.70 0.51 -1.47; Ni -0.06 1.98 -1.58; Ni 0.06 -0.15 -3.20; Si -3.39 0.49 -1.48; Si -1.61 1.37 -3.12; Ni -0.06 -3.62 -1.62; Ni 2.51 2.63 -1.61; Si 0.93 -2.32 -3.11; Ni -2.59 2.63 -1.57; Ni -2.47 -0.81 -3.13; Ni 2.60 -0.80 -3.12; Ni 2.50 -2.92 -1.60"}, "other site 2": {"energy_over_the_lowest_site_eV": 0.412, "nearest_neighbours_A": "1 Si at 2.28, 1 Si at 2.31, 1 Ni at 2.53", "height_over_the_clean_slab's_outermost_atom_A": 1.51, "most_displaced_atom_of_the_slab": "Si, by 0.47 Å", "adatom's_Bader_charge_e": -0.66, "adatom's_Hirshfeld_moment_muB": 0.0, "change_in_the_work_function_eV": -0.14, "atoms_around_the_adatom_A": "Pd 0.00 0.00 0.00; Si -0.88 1.49 -1.48; Si 1.70 -0.50 -1.48; Ni -0.06 -1.98 -1.59; Ni 0.06 0.16 -3.20; Si -3.39 -0.49 -1.48; Si -1.61 -1.37 -3.12; Ni -0.06 3.62 -1.62; Ni 2.51 -2.63 -1.61; Si 0.93 2.32 -3.11; Ni -2.59 -2.63 -1.57; Ni -2.47 0.81 -3.13; Ni 2.60 0.80 -3.12; Ni 2.50 2.92 -1.60"}}, "in_the_other_searches": {"RPBE": {"lowest site": {"nearest_neighbours_A": "1 Si at 2.35, 1 Si at 2.38, 1 Ni at 2.59, 1 Si at 2.62, 1 Ni at 2.73, 1 Ni at 2.82", "size_of_the_adatom's_moment_muB": 0.0}, "saddle of the easiest hop": {"nearest_neighbours_A": "1 Si at 2.30, 1 Si at 2.33", "size_of_the_adatom's_moment_muB": 0.0}}}, "clean_surface": {"work_function_eV": {"r²SCAN+rVV10": 4.83, "rev-vdW-DF2": 4.97, "RPBE": 4.65}, "top_layer's_d_band_centre_from_the_Fermi_level_eV": {"r²SCAN+rVV10": {"Ni": -1.93}}}, "free_atom": {"moment_muB": {"r²SCAN+rVV10": 0.0, "rev-vdW-DF2": 0.0, "RPBE": 0.0}}, "notes_on_the_results": {"doubts": ["The separate search in RPBE gave a lower barrier for hopping in the easiest direction. Its saddle isn't quite r²SCAN+rVV10's, so the difference may be a missed path's, and not the functional's.", "The separate search in RPBE gave a lower barrier for hopping in any other direction. Its saddle isn't quite r²SCAN+rVV10's, so the difference may be a missed path's, and not the functional's.", "At the saddle of the hop in the easiest direction an atom far from the adatom has moved by 0.5 Å, so its energy probably depends on the cell's size.", "At the other site 1 an atom far from the adatom has moved by 0.5 Å, so its energy probably depends on the cell's size.", "At the other site 2 an atom far from the adatom has moved by 0.4 Å, so its energy probably depends on the cell's size."]}, "run_times": ["r²SCAN+rVV10 relaxation of a clean slab (80 atoms): 416 s on 16 vCPUs (AMD EPYC).", "search for sites and paths on the learned potential PET-OMat-S v1.0.0 (81 atoms): 1,442 s on 8 vCPUs (AMD EPYC).", "r²SCAN+rVV10 single points that steer the search in the DFT code, 13 runs (81 atoms): 10 to 18 s each on one H100.", "search for sites and paths on the learned potential PET-MAD-S v1.6.0, corrected to the DFT points so far, 12 runs (81 atoms): 322 to 1,571 s each on 8 vCPUs (AMD EPYC, Intel Xeon).", "r²SCAN+rVV10 points that settle a minimum, and its search for lower states, in the DFT code, 4 runs (81 atoms): 40 to 46 s each on one H100.", "r²SCAN+rVV10 points that settle a saddle, and its search for lower states, in the DFT code, 6 runs (81 atoms): 42 to 61 s each on one H100.", "r²SCAN+rVV10 single point of a clean slab, with the search for lower states, in the DFT code (80 atoms): 361 s on 16 vCPUs (AMD EPYC).", "r²SCAN+rVV10 states of a free atom in the DFT code (1 atoms): 108 s on 8 vCPUs (AMD EPYC).", "r²SCAN+rVV10 single points for the adatom's vibrations in the DFT code, 3 runs (81 atoms): 24 to 27 s each on one H100.", "rev-vdW-DF2 relaxation of a clean slab, 2 runs (80 atoms): 69 to 359 s each on 16 vCPUs (AMD EPYC).", "rev-vdW-DF2 single point of a clean slab, with the search for lower states, in the DFT code (80 atoms): 268 s on 16 vCPUs (AMD EPYC).", "rev-vdW-DF2 states of a free atom in the DFT code (1 atoms): 28 s on 8 vCPUs (AMD EPYC).", "rev-vdW-DF2 points that settle a saddle, and its search for lower states, in the DFT code, 3 runs (81 atoms): 38 to 50 s each on one H100.", "rev-vdW-DF2 points that settle a minimum, and its search for lower states, in the DFT code, 2 runs (81 atoms): 36 to 37 s each on one H100.", "RPBE relaxation of a clean slab, 2 runs (80 atoms): 72 to 284 s each on 16 vCPUs (AMD EPYC).", "RPBE single point of a clean slab, with the search for lower states, in the DFT code (80 atoms): 242 s on 16 vCPUs (AMD EPYC).", "RPBE states of a free atom in the DFT code (1 atoms): 18 s on 8 vCPUs (AMD EPYC).", "RPBE points that settle a saddle, and its search for lower states, in the DFT code, 6 runs (81 atoms): 31 to 56 s each on one H100.", "RPBE points that settle a minimum, and its search for lower states, in the DFT code, 2 runs (81 atoms): 28 to 30 s each on one H100.", "RPBE single points that steer the search in the DFT code, 9 runs (81 atoms): 14 to 27 s each on one H100."]}